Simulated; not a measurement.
{"formula": "BaB4O7", "space_group": "Pmn2_1", "property": "elastic stiffness", "method": {"name": "r²SCAN, from the stresses under strains of about 1% with the atoms relaxed, at 0 K", "program": "dft", "known_error": "In our tests of r²SCAN on semiconductors and insulators without moments, the bulk modulus was typically 6% from the measured one (167 crystals), and the shear modulus 4%, mostly too high (57)."}, "notes": ["The constants are the independent ones, in Voigt's notation, with x along a and y in the plane of a and b.", "The first three moduli are a polycrystal's, as Hill's means of Reuss's and Voigt's bounds, and they give the sound speeds and the Debye temperature. The hydrostatic bulk modulus is a single crystal's, in the limit of zero pressure. The minimum conductivity is Cahill's estimate of what vibrations alone would carry in the same solid fully disordered, at high temperature, and isn't the crystal's.", "An elastically stable crystal can still have unstable vibrations.", "The remaining notes are on the crystal's structure and ground state.", "The gap in r²SCAN is typically 20 to 30% too narrow, by our tests."], "values": {"bulk_modulus_GPa": 169, "shear_modulus_GPa": 129, "young_modulus_GPa": 308, "poisson_ratio": 0.2, "elastically_stable": true, "elastic_constants_GPa": {"C11": 313, "C12": 104, "C13": 83.8, "C22": 347, "C23": 72.9, "C33": 342, "C44": 114, "C55": 141, "C66": 146}, "density_g_per_cm3": 4.56, "hydrostatic_bulk_modulus_GPa": 169, "bulk_modulus_bounds_GPa": [169, 169], "shear_modulus_bounds_GPa": [128, 130], "universal_anisotropy_index": 0.07, "bulk_over_shear_modulus": 1.31, "young_moduli_along_x_y_z_GPa": [270, 306, 314], "linear_compressibilities_along_x_y_z_per_TPa": [2.04, 1.84, 2.03], "longitudinal_sound_speed_km_per_s": 8.64, "transverse_sound_speed_km_per_s": 5.31, "mean_sound_speed_km_per_s": 5.86, "debye_temperature_K": 843, "minimum_lattice_thermal_conductivity_W_per_m_K": 2.5}, "measured": ["Measured on BaB4O7 (monoclinic, P21/c): density 3.57 g/cm³ (single crystal)."], "structure": {"cell": {"a": 10.951, "b": 4.52, "c": 4.301}, "sites": [["Ba", "2a", 0, 0.2199, 0], ["B", "4b", 0.1232, 0.6752, 0.4689], ["B", "4b", 0.2481, 0.8219, -0.0026], ["O", "2a", 0, 0.7529, 0.5701], ["O", "4b", 0.1377, 0.7347, 0.1404], ["O", "4b", 0.1482, 0.3656, 0.5344], ["O", "4b", 0.2174, 0.8766, 0.6441]], "relaxed_in": "r²SCAN", "starting_structure": "a calculated one from the Alexandria database"}, "ground_state": {"method": "r²SCAN", "program": "dft", "energy_above_hull_meV_per_atom": 0, "magnetic_order": "none"}, "run_times": {"this_property": ["r²SCAN relaxation in a fixed cell for the elastic constants, 7 runs (24 atoms, 80 k-points): from 13 s (3 steps) to 20 s (5 steps) on 16 vCPUs (AMD EPYC), summing to 2.0 min."]}}